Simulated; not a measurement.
{"formula": "In2S3", "space_group": "Cmc2_1", "property": "Bader charges", "method": {"name": "r²SCAN+rVV10, with Bader's analysis of the density", "program": "our DFT code", "known_error": "In our tests on over 100 crystals, our DFT code's and VASP's mean charges of an element differed by 0.01 e in the median, and by about 0.3 e at most, in perchlorates, where our DFT code's match a calculation with all the electrons."}, "notes": ["Sites are numbered by element in the order of the structure's list, and are given only where an element's atoms differ by 0.05 e or more.", "A Bader charge is not an oxidation state: in a salt it's usually smaller, and in an alloy it also counts how the atoms share the space.", "Our own script averages the atoms' charges, and gives any maximum of the density on a bond between two like atoms of a non-metal or metalloid to those atoms.", "The remaining notes are on the crystal's structure and ground state.", "The gap in r²SCAN+rVV10 is typically 20 to 30% too narrow, by our tests."], "values": {"mean_charges_e": {"In": 1.39, "S": -0.93}, "charges_of_unlike_sites_e": {"In1": 1.34, "In2": 1.45, "S1": -0.9, "S2": -1.0, "S3": -0.88}, "mean_basin_volumes_Å3": {"In": 17.0, "S": 28.4}}, "structure": {"cell": {"a": 3.947, "b": 18.92, "c": 6.377}, "sites": [["In", "4a", 0, 0.1125, 0], ["In", "4a", 0, 0.3326, 0.0503], ["S", "4a", 0, 0.1019, 0.3769], ["S", "4a", 0, 0.2262, 0.7887], ["S", "4a", 0, 0.4382, 0.3229]], "relaxed_in": "r²SCAN+rVV10", "starting_structure": "a calculated one from the Alexandria database"}, "ground_state": {"method": "r²SCAN+rVV10", "program": "our DFT code", "energy_above_hull_meV_per_atom": 20, "magnetic_order": "none"}, "notes_on_the_results": {"notes": ["The remaining notes are on the crystal's structure and ground state.", "The crystal lies 20 meV per atom above another structure of this formula, a measured one (COD 4000813) in space group I4_1/amd."]}, "run_times": {"this_property": ["Our DFT code, r²SCAN+rVV10 single point with Bader charges (10 atoms, 200 k-points): 41 s on 4 vCPUs (Intel Xeon)."]}}